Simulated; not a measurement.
{"formula": "Sr2ScInS5", "space_group": "Cmc2_1", "property": "piezoelectric response", "method": {"name": "r²SCAN, from the Berry phases and stresses of strained cells, the Born charges and the vibrations at Γ, at 0 K", "program": "dft", "known_error": "In our tests of r²SCAN on three crystals like wurtzite, d₃₃ was 2 to 20% from the measured one, and a soft crystal's coefficients, or those whose electrons' and atoms' parts largely cancel, can be much further off."}, "notes": ["The coefficients are the independent ones of one domain, in Voigt's notation, with x along a and y in the plane of a and b. e is for a held strain, and d for a free crystal. Both change sign in the inverted crystal.", "The remaining notes are on the crystal's structure and ground state.", "The gap in r²SCAN is typically 20 to 30% too narrow, by our tests."], "caution": "Some of these results are doubtful; see the notes after them.", "structure": {"cell": {"a": 3.955, "b": 17.206, "c": 12.544}, "sites": [["Sr", "4a", 0, 0.1127, 0], ["Sr", "4a", 0, 0.1371, 0.3694], ["Sc", "4a", 0, 0.2164, 0.6573], ["In", "4a", 0, 0.4514, 0.2336], ["S", "4a", 0, 0.0561, 0.6186], ["S", "4a", 0, 0.2847, 0.0225], ["S", "4a", 0, 0.3094, 0.299], ["S", "4a", 0, 0.3599, 0.679], ["S", "4a", 0, 0.4941, 0.9088]], "relaxed_in": "r²SCAN", "starting_structure": "a calculated one from the Alexandria database"}, "values": {"largest_longitudinal_e_C_per_m2": 0.69, "largest_longitudinal_d_pC_per_N": 9.6, "largest_shear_d_pC_per_N": 8.0, "size_of_hydrostatic_d_pC_per_N": 10.3, "largest_longitudinal_g_mV_m_per_N": 69.4, "largest_thickness_coupling_k2_percent": 5.0, "largest_shear_thickness_coupling_k2_percent": 1.4, "largest_clamped_film_e31f_C_per_m2": 0.08, "largest_harvesting_figure_GPa": 0.05, "e_C_per_m2": {"e15": 0.24, "e24": 0.22, "e31": 0.22, "e32": 0.41, "e33": 0.69}, "d_pC_per_N": {"d15": 8.0, "d24": 7.6, "d31": -0.8, "d32": 1.4, "d33": 9.6}, "elastic_constants_GPa": {"C11": 112, "C12": 23.9, "C13": 28.8, "C22": 64.9, "C23": 34.4, "C33": 69.1, "C44": 29.2, "C55": 29.7, "C66": 30.8}}, "ground_state": {"method": "r²SCAN", "program": "dft", "energy_above_hull_meV_per_atom": 22, "magnetic_order": "none"}, "notes_on_the_results": {"notes": ["The longitudinal e is largest in size along c, at +0.69 C/m². Of that, −0.07 comes from the electrons with the atoms held, and +0.76 from the atoms' shifts.", "A plate's most nearly longitudinal thickness vibration has a coupling k² of up to 5.0%, with the plate's normal along c. Along it, the static permittivity with the cell held is 14.8, and the stiffness against stretching is 69 GPa. A shear thickness vibration's k² is up to 1.4%, with the normal along (x, y, z) = (0.78, 0.00, 0.63). Its motion is along (x, y, z) = (−0.50, 0.00, 0.87), with an e of 0.25 C/m² in size and a stiffness at zero field of 29.0 GPa. The static permittivity along that normal is 16.3.", "In a film that its substrate holds in the plane, the transverse coefficient e₃₁,f, which is the charge on its faces for a stretch in the plane, is up to 0.08 C/m² in size, with the film's normal along (x, y, z) = (0.00, 0.63, 0.78). With that normal, e₃₁,f is +0.08 C/m² for a stretch along (x, y, z) = (0.00, 0.78, −0.63), against −0.04 for one across that. Of the +0.08, +0.04 comes from the electrons with the atoms held, and +0.04 from the atoms' shifts. The harvesting figure e₃₁,f²/ε is under 0.1 GPa.", "In size, the largest longitudinal d is 9.6 pC/N, along c. The largest voltage coefficient g of a plate with electrodes on its faces, which is d over the free crystal's permittivity, both along its normal, is 69.4 mV m/N, along c. The largest shear coefficient of any cut is 8.0 pC/N in size, with the field along (x, y, z) = (0.95, 0.00, 0.33), and the shear in a plane that contains the field. The hydrostatic coefficient, which is the polarisation that an equal pressure on all sides gives, is 10.3 pC/N in size. For a field along the polar axis, in whichever sense gives the larger result, the least of the three principal strain coefficients is −0.8 pC/N. That is no further from zero than its error of 0.8 pC/N, so its sign isn't settled."]}, "run_times": {"this_property": ["r²SCAN DFPT Γ-point phonons, permittivity and Born charges with their ground state (18 atoms, 40 k-points, further k-points of its own for the field's response): 73 s on 16 vCPUs (AMD EPYC).", "r²SCAN single point with Berry-phase polarisation (18 atoms, 98 k-points): 51 s on 4 vCPUs (Intel Xeon).", "r²SCAN single point with Berry-phase polarisation, 6 runs (18 atoms, 98 k-points): 10 to 33 s each on 16 vCPUs, summing to 2.0 min.", "Together these used 56 vCPU-minutes."]}}